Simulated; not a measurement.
{"formula": "C2H6N4S2", "space_group": "C2/c", "property": "spin–orbit splittings at the band edges", "method": {"name": "r²SCAN with spin–orbit coupling", "program": "dft", "known_error": "In our tests on 11 semiconductors with no atom heavier than tellurium, r²SCAN's split-off energies were typically 5% under the measured ones (in Carrier and Wei, arXiv:cond-mat/0403409), while its gaps are usually too narrow, and its spin splittings have had only one test against measurement (Sakano et al., arXiv:1205.3005)."}, "notes": ["The bands, and so the gap, were made self-consistent with spin–orbit coupling, with no atom moved.", "The crystal has an inversion, which with time reversal keeps every level twofold, so no band's spins are split.", "Coordinates of k are in the reciprocal axes of the conventional cell.", "The remaining notes are on the crystal's structure and ground state.", "In a crystal of molecules, the gap in r²SCAN+rVV10 was typically 35 to 45% narrower than by G₀W₀ in our tests."], "caution": "The crystal's structure or ground state is in some doubt; see the notes after the results.", "structure": {"cell": {"a": 20.8, "b": 4.442, "c": 13.78, "beta": 108.79}, "sites": [["C", "8f", 0.1084, 0.1554, 0.0005], ["C", "8f", 0.1429, 0.205, 0.2423], ["H", "8f", 0.0439, 0.2993, 0.1615], ["H", "8f", 0.0571, 0.1239, 0.5696], ["H", "8f", 0.0793, 0.4943, 0.7731], ["H", "8f", 0.1708, 0.4453, 0.9603], ["H", "8f", 0.2032, 0.3073, 0.0847], ["H", "8f", 0.1937, 0.1192, 0.689], ["N", "8f", 0.0861, 0.3647, 0.2189], ["N", "8f", 0.1029, -0.0255, 0.077], ["N", "8f", 0.1489, -0.005, 0.1745], ["N", "8f", 0.1643, 0.3169, 0.0178], ["S", "8f", 0.0444, 0.1606, 0.887], ["S", "8f", 0.2083, 0.2515, 0.3526]], "relaxed_in": "r²SCAN+rVV10", "starting_structure": "a measured one from the Crystallography Open Database"}, "values": {"r²SCAN_gap_without_the_coupling_eV": 3.87, "r²SCAN_gap_with_the_coupling_eV": 3.86, "valence_top_at": "Γ", "conduction_bottom_at": "near k = (0, 0.33, 0)", "valence_spin_splitting_meV": 0, "valence_spin_splitting_coefficient_α_eV_Å": 0, "conduction_spin_splitting_meV": 0, "conduction_spin_splitting_coefficient_α_eV_Å": 0}, "ground_state": {"method": "r²SCAN+rVV10", "program": "dft", "energy_above_hull_meV_per_atom": 111, "magnetic_order": "none"}, "notes_on_the_results": {"notes": ["Without the coupling, neither edge is a threefold level that lies clear of the other bands, so no split-off energy is given.", "The remaining notes are on the crystal's structure and ground state.", "Its volume ends 6% smaller than in the measured structure from which it began. The calculation leaves out thermal and zero-point expansion.", "Learned potentials relaxed some other structures of this formula and put them higher, and DFT didn't calculate them, so one may still be lower."]}, "run_times": {"this_property": ["r²SCAN single point (56 atoms, 25 k-points): 13 s on 4 vCPUs (AMD EPYC).", "r²SCAN single point (56 atoms, 60 k-points): 7 s on 16 vCPUs (Intel Xeon 6975P-C).", "r²SCAN single point with band energies (56 atoms, 25 k-points, bands at 63 k-points): 23 s on 16 vCPUs (AMD EPYC).", "r²SCAN single point with band energies (56 atoms, 25 k-points, bands at 22 k-points): 3 s on one H100 GPU.", "r²SCAN single point with band energies (56 atoms, 25 k-points, bands at 15 k-points): 41 s on 4 vCPUs (Intel Xeon Platinum 8488C).", "r²SCAN+SOC single point with band energies (56 atoms, 25 k-points, with a search for the band edges over many further k-points): 20 s on 16 vCPUs (AMD EPYC).", "Together these used 17 vCPU-minutes and 3 s of an H100."]}}